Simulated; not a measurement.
{"formula": "Ba3SnTeS4", "space_group": "Cmcm", "property": "point defect", "of": {"defect": "Sb on Sn's site"}, "method": {"name": "r²SCAN+rVV10 supercell at one k-point, searched from several starting structures in PBEsol, corrected for its size, and set against HSE06's band edges", "program": "VASP 6.6.1, with our DFT code for the band edges and the permittivity, and pydefect 0.10.1 for the correction"}, "notes": ["Charges from +1 to −1 were calculated, in a supercell of 54 atoms whose images lie 9.8 Å apart. There, at one mean-value k-point, away from Γ, VASP relaxed eleven defect structures with PBEsol, and then, with r²SCAN+rVV10, the best at each charge that the defect held. A relaxation stops, often at its first step in the second functional, once it is predicted to gain under 4 meV more in the first or 8 meV in the second, and that gain is counted. One that runs out of steps may have up to 50 meV left. The size correction (after Kumagai and Oba) uses a static permittivity of 13 to 27 by axis.", "The remaining notes are on the crystal's structure and ground state.", "The gap in r²SCAN+rVV10 is typically 20 to 30% too narrow, by our tests.", "With spin–orbit coupling a gap in r²SCAN+rVV10 is usually too narrow, so it needn't be nearer the real one than the gap without."], "caution": "Some of these results are doubtful; see the notes after them.", "values": {"host_band_gap_eV": 2.76, "stable_charges": [1, -1], "further_charges_may_be_stable": true, "transition_levels": [{"charges": "+1/-1", "above_valence_band_eV": 1.55, "below_conduction_band_eV": 1.21}], "formation_energy_with_fermi_level_at_valence_band_top_eV": {"+1": -0.31, "0": 1.27, "-1": 2.79}, "formation_energy_with_fermi_level_in_mid_gap_eV": 1.07, "growth_for_these_energies": {"favours_the_defect": "most", "chemical_potentials_from_elements_at_0_K_eV": {"Sb": 0.0, "Sn": -0.53}, "in_equilibrium_with": ["the phases into which the crystal would decompose, in its place", "solid BaS from the Materials Project", "solid Ba₇Sn₃S₁₃ from the Materials Project", "solid Ba₂SnTe₂S₂ (structure by analogy)", "solid BaSbTe₃ from the Materials Project"]}, "capture_of_a_carrier": {"charge_before": -1, "captures": "hole", "zero_phonon_line_eV": 1.52, "relaxation_energy_eV": 0.75, "mean_phonon_energy_meV": 24, "huang_rhys_factor": 31.6, "classical_barrier_to_nonradiative_capture_eV": 0.2, "emission_peak_if_radiative_eV": 0.77, "emission_width_at_300_K_eV": 0.48}}, "structure": {"cell": {"a": 6.968, "b": 16.442, "c": 9.795}, "sites": [["Ba", "4c", 0, 0.0498, 0.25], ["Ba", "8f", 0, 0.3456, 0.0164], ["Sn", "4c", 0, 0.8162, 0.25], ["Te", "4c", 0, 0.504, 0.25], ["S", "8f", 0, 0.1068, 0.5475], ["S", "8g", 0.2264, 0.2313, 0.25]], "relaxed_in": "r²SCAN+rVV10", "starting_structure": "a calculated one from the Open Quantum Materials Database"}, "ground_state": {"method": "r²SCAN+rVV10", "program": "our DFT code", "energy_above_hull_meV_per_atom": 10, "magnetic_order": "none"}, "notes_on_the_results": {"notes": ["Aligned by the mean electrostatic potential, HSE06's valence-band top lies 0.31 eV below r²SCAN+rVV10's, and its conduction-band bottom 0.21 eV above r²SCAN+rVV10's, whose gap is 2.23 eV with the supercell's settings. These values leave out spin–orbit coupling, which narrows the ground state's gap by 0.13 eV. Unless it is said below, a deep level stays put while those edges move, so its depth changes by that edge's shift.", "The level (+1/−1) takes more than one electron at once, but there the charge 0 lies 0.03 eV higher, so near that a negative U isn't shown.", "At a charge of +1, it has 4 S at 2.32 Å, where Sn had 4 S at 2.36 Å. At a charge of −1, it has 4 S at 2.48 to 2.59 Å, where Sn had 4 S at 2.36 Å, and lies 0.5 Å off the site, and one S atom has moved 0.9 Å off its site.", "These energies put the crystal 10 meV per atom above its competing phases of other formulas, which is within the functional's error, so it is taken as level with them, which narrows the chemical potentials' range or fixes them.", "At a charge of −1 the defect can capture a hole from the valence-band top, which frees 1.52 eV. The atoms then move, by 7.5 amu^½ Å in mass-weighted distance, and give 0.75 eV to phonons, so the emission peaks at 0.77 eV. Of that relaxation, 0.20 eV is the correction for the cell's size, mostly for the ions' polarisation beyond it. The motion and its forces are only those within the cell. By the forces that set off that motion, the phonons' mean energy is 24 meV, and so the Huang–Rhys factor is 32. That makes the band 0.31 eV wide at half its height in the cold, and 0.48 eV at 300 K. The two states' parabolas cross 0.20 eV up, which is the classical barrier to capture without light. Any error in HSE06's gap passes into these energies. This capture is at the level (0/−1), 1.52 eV above the valence-band top and 1.24 eV below the conduction-band bottom. That isn't among the levels above, since the state at a charge of 0 misses being stable by 0.03 eV where it comes nearest. In that state, with one unpaired electron and 87% of the atoms' spin on three S and one Sb, it has 4 S at 2.40 to 2.46 Å, where Sn had 4 S at 2.36 Å. Stiff modes rule the phonons' mean energy, so the Huang–Rhys factor is a lower bound. The hole is taken from its band's edge, though by this method it first traps itself in this crystal, by 0.34 eV, which would lower the zero-phonon line by as much. In our tests in GaN, this method's emission peaks were 0.15 to 0.9 eV too low.", "With the Fermi level less than 0.31 eV above the valence-band top its energy is below zero, so it would form until it had pushed the Fermi level back.", "Only the nearest neighbours are listed, so longer bonds may be left out. HSE06 often makes so wide a gap too narrow, by a few tenths of an eV or, in the widest, by over 2 eV, so levels may lie further from one edge or both than is given, and one just inside the true gap may be missed. The edges' error also passes into the formation energies of charged states, and of those with a shallow or localised carrier."], "on_the_method": {"known_error": "Twenty donors' levels were 0.15 eV from measured ones on average, but the seven deeper than 0.1 eV were 0.4 off and the worst 1.4; formation energies were 0.5 eV off for Schottky and Frenkel pairs, nearly all in halides, and a like calculation of neutral oxygen vacancies was 0.8 eV off."}}, "run_times": {"this_property": ["Our DFT code, r²SCAN single point, 2 runs (18 atoms): 21 s (72 k-points) and 22 s (24 k-points) on 4 vCPUs (AMD EPYC).", "Our DFT code, r²SCAN single point with band energies (18 atoms, 24 k-points, bands at 49 k-points): 18 s on 16 vCPUs (AMD EPYC).", "Our DFT code, r²SCAN single point with band energies (18 atoms, 24 k-points, bands at 8 k-points): 21 s on 4 vCPUs (AMD EPYC).", "Our DFT code, HSE06 single point (18 atoms, 32 k-points): 1.9 min on 32 vCPUs (Intel Xeon).", "Our DFT code, r²SCAN single point with band energies (18 atoms, 45 k-points, bands at 4 k-points): 22 s on 4 vCPUs (Intel Xeon).", "Our DFT code, r²SCAN DFPT Γ-point phonons, permittivity and Born charges with their ground state (18 atoms, 36 k-points, further k-points of its own for the field's response): 56 s on 16 vCPUs (AMD EPYC).", "Our DFT code, r²SCAN DFPT Γ-point phonons with their ground state (18 atoms, 120 k-points): 73 s on 16 vCPUs (AMD EPYC).", "pydefect, finite-size charge corrections, 11 runs: 3 to 4 s each on 4 vCPUs (AMD EPYC), summing to 34 s.", "Its runs, timed or not, include those on the perfect crystal, and any on an element, but not those behind its hull of competing phases."]}}